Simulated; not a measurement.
{"material": "amorphous SiO₂/largely crystalline HfO₂ with an oxide layer of 75% Ti and 25% In", "family": "dipole layers between amorphous silica and largely crystalline hafnia", "design": {"dopant": "In", "codopant": "Ti", "share": 75}, "added_cations_1e14_per_cm2": {"In": 1.81, "Ti": 5.44}, "method": "Learned potentials made this structure. NEP89 quenched the two films, and PET-MAD relaxed them, and then, with every mass set to 25 u, melted the middle of the stack at 5000 K, held it at 3200 K for 4.5 ps, cooled it to 1400 K in 9 ps and then to 100 K, and relaxed it. r²SCAN at 500 eV (PAW, Γ point, dipole correction) then relaxed it for up to 12 steps, towards 0.12 eV/Å. Atoms tagged 0 stayed where the potentials put them, and those tagged 2 moved as one body. The undoped stacks' and crystalline oxides' values were calculated beforehand in the DFT code, with the same PAW files. A threshold shift is the vacuum step of a blank, which is the same stack with a layer of HfO₂, less this stack's.", "check_against_measurements": "This method missed its check: for six elements, differences between mean shifts were 0.32 V off, where 0.25 was allowed and predicting no change gives 0.44. That supports a large change's direction, and not its size. The other quantities are unchecked. No measured shift was compared for In. Measured with Ti alone, in other stacks: about +0.25 V for 1 nm of its oxide (Maeng et al., Applied Physics Letters 96, 082905, 2010).", "limits": "There is no silicon channel, gate metal or fixed charge, and the layer was put at the interface by hand. The potentials have no explicit long-range electrostatics. PET-MAD's energies favour large dipoles more than r²SCAN's do, so it probably exaggerates differences between layers. The slab's free faces can set its gap. The melt's height is fixed by an assumed volume for each oxide, which the added thickness mostly repeats.", "note": "This is one small glass. Its step scatters from glass to glass by 0.6 to 1.2 V, depending on the layer, so only the mean of many is a prediction. A state's shares are as the DFT code divides it among the atoms, and another division would give other shares.", "zero_of_the_shifts": "The blank only adds HfO₂ to HfO₂, which should shift nothing, yet its vacuum step lies 0.26 ± 0.05 V from that of the stack with no layer, for an unknown cause. So the zero of these shifts is unsure by about that much, and those from the blank were mostly more negative than the measured ones. This layer's mean shift is negative from the blank and positive from the stack with no layer, so the calculation doesn't show which way it moves a threshold.", "threshold_shift_of_all_cells_V": {"mean": -0.133, "standard_error": 0.06, "cells": 127, "mean_from_the_stack_with_no_layer": 0.128}, "r2SCAN": {"vacuum_step_hafnia_less_silica_eV": -1.321, "slab_gap_eV": 3.359, "highest_filled_state_shares": {"O": 0.94, "Si": 0.02, "Hf": 0.01, "Ti": 0.03, "In": 0.01}, "lowest_empty_state_shares": {"O": 0.19, "Si": 0.0, "Hf": 0.04, "Ti": 0.77, "In": 0.0}, "threshold_shift_V": -0.306, "largest_force_left_eV_per_angstrom": 0.064, "dopants": {"In": {"effective_coordination_number": 4.71, "oxygen_bond_angstrom": 2.146, "share_of_its_oxygens_on_Si": 0.5, "share_of_its_oxygens_on_Hf": 0.5}, "Ti": {"effective_coordination_number": 4.15, "oxygen_bond_angstrom": 1.87, "share_of_its_oxygens_on_Si": 0.35, "share_of_its_oxygens_on_Hf": 0.3}}, "Si_O_Si_bridges": 40, "oxygens_on_one_Si": 16, "O_O_bonds": 0}, "structure_from_the_learned_potentials": {"cell_angstrom": [10.5, 10.5, 29.0], "elements": "O O O Si O Si Si Si O O O O O O Si O Si Si O O O O O O Si O Si O O Si Si Si O Si O O O Si Si O O O O O O O O Si O O O Si O Si O O O O O O Si O Si O Si O Si O Si O Si O O O O O O O Hf O O O O O O Hf Hf Hf O Hf O Hf O O Hf O O O O O O O O O O Hf O O Hf O O O O Hf O Hf Hf O O O O Hf O Hf O O Hf O O O Hf Hf O O Hf Hf Hf Hf O Hf Hf O O Hf Ti O O Ti Ti O O Ti O O Ti O Ti In O O In O O O O O O", "tags": "10100011111111100111100011000101010111110011101110101110000000100111000011211211212212221111122212121121122211221111222221211221111121222221222111111111111111111111111", "positions_angstrom": [[8.971, 8.889, 10.101], [4.009, 0.845, 5.791], [7.185, 4.289, 16.287], [4.506, 9.771, 5.906], [3.148, 3.468, 6.258], [2.521, 4.906, 6.855], [2.978, 4.664, 9.736], [8.491, 3.062, 9.117], [5.143, 0.872, 14.409], [1.156, 5.023, 14.859], [7.537, 1.845, 14.684], [0.926, 2.444, 14.118], [0.125, 5.818, 10.688], [2.618, 0.54, 13.775], [6.043, 2.214, 14.204], [4.399, 2.02, 8.151], [7.486, 9.611, 6.097], [5.279, 2.677, 9.367], [6.089, 2.811, 12.667], [5.443, 1.495, 10.411], [7.319, 0.028, 11.684], [7.993, 0.663, 5.956], [10.472, 0.589, 6.34], [8.596, 8.468, 5.683], [5.796, 0.148, 11.142], [7.55, 7.881, 11.957], [9.773, 7.464, 6.239], [3.448, 8.718, 5.195], [9.188, 4.302, 8.368], [4.089, 10.382, 13.675], [3.411, 1.947, 6.853], [8.75, 3.961, 16.308], [0.634, 7.739, 5.349], [0.178, 4.191, 10.878], [2.069, 1.305, 7.512], [1.858, 7.127, 12.55], [9.356, 3.862, 14.803], [1.644, 1.238, 14.852], [0.308, 3.91, 14.054], [9.191, 2.586, 17.197], [2.666, 6.396, 6.147], [0.243, 10.16, 8.736], [9.533, 9.757, 12.638], [4.334, 3.804, 10.118], [0.224, 4.116, 12.476], [9.349, 5.873, 6.166], [5.819, 9.498, 9.993], [1.398, 6.813, 11.015], [1.006, 8.113, 10.138], [8.902, 1.745, 8.234], [6.843, 3.164, 9.125], [9.834, 4.478, 6.88], [2.749, 6.092, 10.437], [8.168, 1.287, 17.498], [9.374, 3.237, 10.498], [1.863, 9.152, 7.035], [10.144, 7.732, 7.816], [6.03, 9.548, 5.324], [9.42, 3.087, 6.074], [0.948, 4.583, 7.028], [9.185, 1.55, 6.634], [3.348, 5.159, 8.212], [8.418, 9.272, 11.602], [7.209, 9.273, 7.66], [2.166, 7.961, 5.92], [5.223, 3.477, 14.909], [10.311, 8.667, 9.19], [1.471, 2.65, 18.359], [1.078, 0.036, 7.396], [4.611, 9.432, 7.504], [5.838, 8.989, 8.458], [5.655, 7.423, 8.846], [8.273, 3.612, 19.529], [4.282, 2.571, 18.446], [1.706, 4.254, 23.753], [4.56, 5.089, 17.181], [5.524, 7.712, 20.202], [4.145, 0.744, 23.803], [1.368, 9.572, 19.694], [4.203, 10.028, 17.228], [1.741, 2.507, 21.796], [3.946, 8.866, 14.235], [1.705, 0.753, 23.749], [6.958, 7.748, 23.754], [8.512, 1.061, 19.107], [5.583, 4.248, 22.28], [0.334, 4.25, 22.278], [8.251, 5.997, 23.378], [1.533, 5.567, 17.622], [6.253, 2.466, 19.372], [6.661, 1.818, 17.54], [1.59, 6.082, 19.606], [9.11, 7.797, 16.89], [4.148, 4.246, 23.804], [5.582, 0.746, 22.281], [9.396, 0.749, 23.805], [9.946, 9.409, 18.797], [1.743, 9.498, 21.795], [9.509, 5.131, 17.106], [9.398, 4.248, 23.803], [0.43, 0.837, 20.215], [0.269, 4.43, 20.123], [9.714, 2.501, 21.988], [3.221, 4.872, 19.436], [9.357, 6.786, 14.422], [8.249, 9.496, 23.379], [9.719, 9.502, 21.99], [4.466, 2.496, 21.99], [8.271, 9.389, 19.886], [3.064, 7.547, 19.2], [6.993, 5.999, 21.794], [9.717, 5.999, 21.984], [1.493, 10.241, 17.747], [10.41, 9.442, 16.81], [6.97, 9.235, 18.399], [7.858, 5.527, 19.967], [8.248, 2.498, 23.38], [4.468, 9.495, 21.987], [6.994, 9.493, 21.796], [6.957, 4.25, 23.75], [1.707, 7.747, 23.747], [2.846, 4.02, 17.636], [1.744, 5.995, 21.791], [3.071, 1.039, 17.865], [7.583, 8.982, 14.465], [4.468, 5.996, 21.987], [0.332, 0.752, 22.28], [5.876, 4.5, 20.07], [5.786, 0.627, 20.076], [8.466, 7.474, 20.009], [4.896, 9.322, 19.073], [10.196, 2.607, 19.35], [9.399, 7.746, 23.8], [5.096, 7.725, 17.608], [0.334, 7.748, 22.275], [5.586, 7.746, 22.28], [2.998, 5.996, 23.376], [2.998, 2.498, 23.379], [4.148, 7.746, 23.804], [4.78, 6.18, 18.993], [2.999, 9.495, 23.378], [6.991, 2.497, 21.797], [6.954, 0.747, 23.75], [0.127, 6.346, 15.96], [7.697, 7.304, 14.021], [1.321, 7.998, 16.219], [4.011, 6.422, 14.982], [5.69, 5.116, 15.576], [3.594, 6.834, 13.19], [4.607, 10.302, 12.146], [4.764, 7.511, 11.89], [6.059, 7.238, 10.72], [6.351, 5.494, 10.959], [6.757, 6.886, 15.74], [7.282, 7.61, 17.299], [0.629, 7.732, 20.226], [5.668, 4.587, 12.42], [8.716, 0.233, 14.278], [2.537, 1.867, 16.08], [0.396, 0.225, 15.238], [3.561, 8.162, 16.171], [1.601, 3.792, 10.085], [3.96, 5.102, 12.705], [6.486, 5.602, 13.715], [8.663, 0.089, 16.549], [6.905, 6.138, 18.354], [3.232, 10.421, 19.618]]}, "structure_after_r2SCAN": {"cell_angstrom": [10.5, 10.5, 29.0], "elements": "O O O Si O Si Si Si O O O O O O Si O Si Si O O O O O O Si O Si O O Si Si Si O Si O O O Si Si O O O O O O O O Si O O O Si O Si O O O O O O Si O Si O Si O Si O Si O Si O O O O O O O Hf O O O O O O Hf Hf Hf O Hf O Hf O O Hf O O O O O O O O O O Hf O O Hf O O O O Hf O Hf Hf O O O O Hf O Hf O O Hf O O O Hf Hf O O Hf Hf Hf Hf O Hf Hf O O Hf Ti O O Ti Ti O O Ti O O Ti O Ti In O O In O O O O O O", "tags": "10100011111111100111100011000101010111110011101110101110000000100111000011211211212212221111122212121121122211221111222221211221111121222221222111111111111111111111111", "positions_angstrom": [[8.947, 8.866, 10.068], [4.009, 0.845, 5.791], [7.185, 4.146, 16.268], [4.506, 9.771, 5.906], [3.148, 3.468, 6.258], [2.521, 4.906, 6.855], [2.972, 4.641, 9.726], [8.493, 3.059, 9.114], [5.018, 0.76, 14.376], [1.174, 4.762, 14.887], [7.453, 1.674, 14.647], [0.768, 2.186, 14.084], [0.11, 5.766, 10.745], [2.522, 0.338, 13.558], [5.96, 2.08, 14.201], [4.399, 2.02, 8.151], [7.486, 9.611, 6.097], [5.284, 2.661, 9.365], [5.992, 2.718, 12.681], [5.461, 1.486, 10.413], [7.316, -0.03, 11.71], [7.993, 0.663, 5.956], [10.472, 0.589, 6.34], [8.596, 8.468, 5.683], [5.81, 0.127, 11.128], [7.551, 7.802, 11.92], [9.773, 7.464, 6.239], [3.448, 8.718, 5.195], [9.188, 4.302, 8.368], [4.028, 10.251, 13.586], [3.411, 1.947, 6.853], [8.746, 3.81, 16.268], [0.634, 7.739, 5.349], [0.193, 4.136, 10.88], [2.069, 1.305, 7.512], [1.856, 7.074, 12.559], [9.317, 3.727, 14.747], [1.57, 0.96, 14.701], [0.29, 3.705, 14.036], [9.201, 2.434, 17.139], [2.666, 6.396, 6.147], [0.243, 10.16, 8.736], [9.524, 9.652, 12.621], [4.336, 3.789, 10.114], [0.307, 3.985, 12.467], [9.349, 5.873, 6.166], [5.86, 9.513, 9.965], [1.377, 6.778, 11.027], [0.977, 8.074, 10.144], [8.902, 1.745, 8.234], [6.845, 3.15, 9.112], [9.834, 4.478, 6.88], [2.723, 6.06, 10.436], [8.206, 1.129, 17.484], [9.372, 3.21, 10.497], [1.863, 9.152, 7.035], [10.144, 7.732, 7.816], [6.03, 9.548, 5.324], [9.42, 3.087, 6.074], [0.948, 4.583, 7.028], [9.185, 1.55, 6.634], [3.348, 5.159, 8.212], [8.405, 9.203, 11.581], [7.209, 9.273, 7.66], [2.166, 7.961, 5.92], [5.174, 3.322, 14.972], [10.306, 8.664, 9.187], [1.496, 2.511, 18.238], [1.078, 0.036, 7.396], [4.611, 9.432, 7.504], [5.838, 8.989, 8.458], [5.655, 7.423, 8.846], [8.33, 3.491, 19.477], [4.295, 2.426, 18.364], [1.768, 4.136, 23.723], [4.584, 4.992, 17.166], [5.576, 7.611, 20.169], [4.206, 0.627, 23.773], [1.398, 9.476, 19.655], [4.247, 9.864, 17.164], [1.803, 2.39, 21.766], [3.924, 8.742, 14.178], [1.766, 0.636, 23.72], [7.019, 7.631, 23.724], [8.591, 0.916, 19.077], [5.644, 4.13, 22.25], [0.396, 4.133, 22.248], [8.312, 5.88, 23.348], [1.547, 5.446, 17.623], [6.228, 2.347, 19.314], [6.697, 1.653, 17.533], [1.645, 5.972, 19.591], [9.138, 7.619, 16.866], [4.209, 4.129, 23.774], [5.644, 0.629, 22.251], [9.457, 0.632, 23.776], [9.99, 9.256, 18.771], [1.805, 9.381, 21.766], [9.536, 4.956, 17.078], [9.46, 4.131, 23.773], [0.483, 0.732, 20.178], [0.333, 4.296, 20.089], [9.776, 2.384, 21.958], [3.269, 4.736, 19.428], [9.373, 6.59, 14.395], [8.31, 9.379, 23.349], [9.78, 9.384, 21.96], [4.527, 2.379, 21.96], [8.327, 9.25, 19.866], [3.139, 7.378, 19.157], [7.054, 5.882, 21.764], [9.778, 5.882, 21.954], [1.509, 10.079, 17.69], [10.431, 9.249, 16.772], [7.03, 9.111, 18.373], [7.915, 5.403, 19.925], [8.309, 2.381, 23.35], [4.529, 9.378, 21.958], [7.055, 9.376, 21.767], [7.019, 4.133, 23.72], [1.768, 7.63, 23.717], [2.892, 3.918, 17.664], [1.805, 5.878, 21.761], [3.076, 0.876, 17.73], [7.614, 8.799, 14.486], [4.529, 5.879, 21.957], [0.393, 0.635, 22.25], [5.926, 4.388, 20.036], [5.822, 0.514, 20.045], [8.53, 7.341, 20.01], [4.951, 9.213, 19.026], [10.237, 2.487, 19.289], [9.46, 7.629, 23.77], [5.161, 7.602, 17.577], [0.396, 7.63, 22.245], [5.647, 7.628, 22.25], [3.06, 5.878, 23.346], [3.059, 2.381, 23.349], [4.209, 7.628, 23.774], [4.836, 6.068, 18.972], [3.06, 9.378, 23.348], [7.052, 2.38, 21.768], [7.016, 0.63, 23.72], [0.174, 6.149, 15.939], [7.726, 7.133, 13.994], [1.348, 7.812, 16.191], [4.052, 6.304, 14.947], [5.683, 4.976, 15.553], [3.607, 6.753, 13.158], [4.611, 10.21, 12.085], [4.777, 7.422, 11.867], [6.082, 7.157, 10.693], [6.381, 5.418, 10.914], [6.78, 6.709, 15.699], [7.303, 7.49, 17.237], [0.7, 7.619, 20.198], [5.633, 4.5, 12.356], [8.686, 0.092, 14.266], [2.505, 1.49, 15.918], [0.369, -0.079, 15.126], [3.606, 8.017, 16.138], [1.597, 3.764, 10.045], [3.932, 5.004, 12.676], [6.47, 5.444, 13.676], [8.694, -0.062, 16.524], [6.967, 6.033, 18.324], [3.271, 10.29, 19.528]]}, "run_times": ["melt and quench of 2 cells with the learned potential PET-MAD, 64 runs (167 atoms): 2,274 to 6,223 s each on 4 vCPUs (AMD EPYC, Intel Xeon).", "r²SCAN relaxation, 128 runs (167 atoms): 106 to 886 s each on 16 vCPUs (AMD EPYC, Intel Xeon).", "HSE06 single point, 4 runs (167 atoms): 436 to 831 s each on 16 vCPUs (AMD EPYC, Intel Xeon)."]}